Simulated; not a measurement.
{"material": "amorphous SiO₂/largely crystalline HfO₂ with an oxide layer of 50% Po and 50% Zr", "family": "dipole layers between amorphous silica and largely crystalline hafnia", "design": {"dopant": "Zr", "codopant": "Po", "share": 50}, "added_cations_1e14_per_cm2": {"Po": 3.63, "Zr": 3.63}, "method": "Learned potentials made this structure. NEP89 quenched the two films, and PET-MAD relaxed them, and then, with every mass set to 25 u, melted the middle of the stack at 5000 K, held it at 3200 K for 4.5 ps, cooled it to 1400 K in 9 ps and then to 100 K, and relaxed it. r²SCAN at 500 eV (PAW, Γ point, dipole correction) then relaxed it for up to 12 steps, towards 0.12 eV/Å. Atoms tagged 0 stayed where the potentials put them, and those tagged 2 moved as one body. The undoped stacks' and crystalline oxides' values were calculated beforehand in the DFT code, with the same PAW files. A threshold shift is the vacuum step of a blank, which is the same stack with a layer of HfO₂, less this stack's.", "check_against_measurements": "This method missed its check: for six elements, differences between mean shifts were 0.32 V off, where 0.25 was allowed and predicting no change gives 0.44. That supports a large change's direction, and not its size. The other quantities are unchecked. No measured shift was compared for Po. No measured shift was compared for Zr.", "limits": "There is no silicon channel, gate metal or fixed charge, and the layer was put at the interface by hand. The potentials have no explicit long-range electrostatics. PET-MAD's energies favour large dipoles more than r²SCAN's do, so it probably exaggerates differences between layers. The slab's free faces can set its gap. The melt's height is fixed by an assumed volume for each oxide, which the added thickness mostly repeats.", "note": "This is one small glass. Its step scatters from glass to glass by 0.6 to 1.2 V, depending on the layer, so only the mean of many is a prediction. A state's shares are as the DFT code divides it among the atoms, and another division would give other shares.", "zero_of_the_shifts": "The blank only adds HfO₂ to HfO₂, which should shift nothing, yet its vacuum step lies 0.26 ± 0.05 V from that of the stack with no layer, for an unknown cause. So the zero of these shifts is unsure by about that much, and those from the blank were mostly more negative than the measured ones.", "threshold_shift_of_all_cells_V": {"mean": -0.656, "standard_error": 0.065, "cells": 125, "mean_from_the_stack_with_no_layer": -0.385}, "r2SCAN": {"vacuum_step_hafnia_less_silica_eV": 0.025, "slab_gap_eV": 2.845, "highest_filled_state_shares": {"Si": 0.0, "O": 0.96, "Hf": 0.04, "Po": 0.0, "Zr": 0.0}, "lowest_empty_state_shares": {"Si": 0.02, "O": 0.48, "Hf": 0.01, "Po": 0.47, "Zr": 0.02}, "threshold_shift_V": -1.266, "largest_force_left_eV_per_angstrom": 0.061, "dopants": {"Po": {"effective_coordination_number": 3.57, "oxygen_bond_angstrom": 2.07, "share_of_its_oxygens_on_Si": 0.6, "share_of_its_oxygens_on_Hf": 0.27}, "Zr": {"effective_coordination_number": 5.17, "oxygen_bond_angstrom": 2.069, "share_of_its_oxygens_on_Si": 0.35, "share_of_its_oxygens_on_Hf": 0.6}}, "Si_O_Si_bridges": 41, "oxygens_on_one_Si": 14, "O_O_bonds": 0}, "structure_from_the_learned_potentials": {"cell_angstrom": [10.5, 10.5, 29.0], "elements": "Si Si O O O O Si Si O Si Si Si O O Si O O O O O Si Si Si O Si Si O O Si Si O Si O O O O O Si Si O O O O O O O O O O O Si O Si O O O Si O O O Si O O O O O O O O Si Si O O O O O Hf Hf Hf O O O Hf O O O O O Hf O Hf O Hf O O O O Hf O O Hf O Hf Hf Hf O O Hf Hf O Hf O O O O O Hf O O O O O Hf Hf Hf O Hf O Hf O O O O O O Hf O O O O O Hf O Hf Po O O O Zr Po O O O O O O O Po O O Zr O Zr Zr O O Po O", "tags": "111011101000100000101010100111110001000011100110010010100101111001100101112111111212122221212121122212221112112222121112212121122211112222221121111111111111111111111111", "positions_angstrom": [[1.334, 0.97, 11.668], [8.081, 1.095, 8.983], [2.026, 5.789, 9.43], [2.651, 1.291, 7.016], [3.845, 8.759, 10.803], [8.036, 6.877, 11.949], [4.124, 8.73, 12.406], [8.625, 1.405, 5.906], [4.543, 2.448, 13.001], [2.862, 2.906, 6.946], [1.826, 6.92, 8.299], [10.411, 3.842, 5.856], [4.944, 6.438, 15.343], [6.499, 3.457, 7.179], [7.624, 4.631, 7.224], [4.256, 3.054, 6.025], [7.015, 5.874, 6.4], [8.949, 10.359, 5.484], [2.735, 8.539, 13.182], [7.37, 8.236, 5.358], [9.22, 10.106, 11.356], [3.783, 0.12, 7.053], [4.076, 3.31, 9.795], [3.461, 9.398, 6.022], [8.848, 7.321, 10.609], [7.291, 8.768, 8.564], [8.755, 1.414, 7.549], [0.027, 0.053, 12.247], [0.172, 5.955, 13.407], [7.004, 3.999, 9.842], [7.908, 10.058, 12.284], [5.209, 6.198, 13.785], [2.096, 7.242, 5.153], [6.136, 8.044, 7.674], [7.091, 1.838, 5.42], [3.151, 3.881, 11.078], [9.135, 4.276, 6.769], [0.604, 6.722, 5.64], [6.324, 7.329, 6.21], [3.176, 3.6, 8.404], [0.828, 2.416, 11.288], [7.244, 10.232, 17.915], [7.366, 2.417, 9.613], [7.843, 4.937, 8.787], [9.776, 2.42, 5.274], [7.538, 7.782, 9.776], [1.728, 8.359, 9.094], [1.421, 3.504, 6.439], [3.222, 7.095, 7.476], [7.458, 4.309, 11.378], [3.409, 7.758, 5.998], [8.639, 8.682, 7.605], [7.853, 5.384, 12.526], [4.869, 7.239, 5.489], [2.164, 0.707, 13.047], [10.0, 7.893, 5.375], [8.78, 8.806, 5.956], [1.973, 0.114, 10.436], [7.026, 10.352, 8.812], [6.734, 5.578, 13.663], [3.523, 3.756, 12.709], [5.164, 7.571, 12.894], [7.04, 9.277, 15.629], [5.224, 0.85, 6.829], [3.758, 9.966, 8.514], [9.816, 6.139, 10.151], [5.414, 4.258, 9.718], [0.204, 5.249, 5.02], [0.657, 6.54, 7.257], [2.809, 9.422, 9.715], [5.748, 2.313, 6.307], [9.147, 0.641, 10.106], [1.816, 0.204, 15.474], [9.33, 5.027, 13.089], [7.933, 2.616, 23.975], [2.418, 3.326, 13.761], [7.298, 7.724, 19.612], [5.383, 4.409, 19.743], [4.524, 6.52, 17.299], [9.696, 8.666, 10.81], [0.642, 5.525, 14.868], [2.683, 6.12, 23.969], [0.071, 7.805, 19.815], [10.375, 2.619, 23.918], [4.441, 0.562, 16.108], [7.935, 6.114, 23.97], [2.676, 9.62, 23.972], [10.329, 7.871, 21.961], [9.08, 7.868, 23.548], [1.375, 8.253, 15.663], [6.493, 9.616, 22.448], [3.633, 3.346, 19.204], [9.08, 0.865, 23.55], [9.2, 7.684, 16.138], [7.606, 4.362, 22.158], [0.085, 10.416, 17.69], [9.012, 6.411, 20.046], [3.827, 0.867, 23.548], [5.079, 0.866, 21.963], [7.608, 0.863, 22.162], [1.98, 9.566, 17.216], [5.08, 7.865, 21.961], [3.827, 7.869, 23.545], [3.829, 4.368, 23.55], [0.276, 0.924, 19.538], [3.775, 8.479, 17.166], [0.769, 2.917, 19.989], [1.243, 6.121, 22.442], [8.874, 9.725, 16.968], [1.15, 5.97, 20.29], [6.493, 6.115, 22.447], [7.607, 7.867, 22.16], [5.079, 4.366, 21.965], [10.33, 0.867, 21.962], [0.834, 9.628, 20.332], [10.376, 6.12, 23.915], [3.933, 1.751, 17.909], [6.854, 1.718, 13.852], [0.292, 5.08, 18.088], [2.357, 7.871, 22.154], [2.358, 0.87, 22.156], [6.789, 9.497, 20.39], [6.492, 2.613, 22.448], [9.824, 4.576, 19.836], [1.24, 9.62, 22.443], [2.288, 0.714, 18.449], [6.822, 0.866, 19.554], [10.371, 9.62, 23.917], [1.244, 2.619, 22.445], [2.682, 2.62, 23.974], [6.34, 2.701, 20.377], [4.948, 0.128, 18.73], [8.994, 8.508, 18.74], [8.839, 1.114, 19.482], [5.118, 9.616, 23.915], [9.08, 4.364, 23.545], [5.124, 2.616, 23.922], [5.126, 6.12, 23.921], [7.928, 9.616, 23.98], [2.358, 4.369, 22.158], [6.441, 6.026, 20.338], [2.267, 4.848, 18.894], [10.33, 4.365, 21.96], [5.509, 9.618, 17.055], [8.301, 8.327, 14.285], [3.042, 2.714, 16.399], [6.037, 2.219, 17.9], [6.099, 7.717, 18.016], [7.323, 3.494, 17.172], [5.902, 1.171, 12.014], [2.591, 5.743, 17.101], [4.534, 1.837, 10.215], [1.176, 7.887, 18.161], [4.244, 5.14, 13.064], [1.248, 5.549, 12.233], [8.386, 3.852, 18.741], [8.451, 1.372, 16.397], [0.769, 4.6, 10.502], [10.394, 7.582, 13.403], [8.149, 3.726, 15.351], [3.14, 1.646, 14.764], [9.547, 9.91, 14.795], [0.661, 6.544, 16.546], [1.157, 9.418, 13.98], [3.933, 5.892, 19.266], [4.823, 10.172, 12.871], [8.749, 1.969, 14.516], [5.887, 4.893, 17.731]]}, "structure_after_r2SCAN": {"cell_angstrom": [10.5, 10.5, 29.0], "elements": "Si Si O O O O Si Si O Si Si Si O O Si O O O O O Si Si Si O Si Si O O Si Si O Si O O O O O Si Si O O O O O O O O O O O Si O Si O O O Si O O O Si O O O O O O O O Si Si O O O O O Hf Hf Hf O O O Hf O O O O O Hf O Hf O Hf O O O O Hf O O Hf O Hf Hf Hf O O Hf Hf O Hf O O O O O Hf O O O O O Hf Hf Hf O Hf O Hf O O O O O O Hf O O O O O Hf O Hf Po O O O Zr Po O O O O O O O Po O O Zr O Zr Zr O O Po O", "tags": "111011101000100000101010100111110001000011100110010010100101111001100101112111111212122221212121122212221112112222121112212121122211112222221121111111111111111111111111", "positions_angstrom": [[1.312, 1.017, 11.602], [8.068, 1.109, 8.974], [2.006, 5.78, 9.417], [2.651, 1.291, 7.016], [3.804, 8.79, 10.808], [8.017, 6.945, 11.964], [4.078, 8.794, 12.414], [8.625, 1.405, 5.906], [4.522, 2.526, 13.032], [2.862, 2.906, 6.946], [1.826, 6.92, 8.299], [10.411, 3.842, 5.856], [4.904, 6.574, 15.339], [6.499, 3.457, 7.179], [7.624, 4.631, 7.224], [4.256, 3.054, 6.025], [7.015, 5.874, 6.4], [8.949, 10.359, 5.484], [2.687, 8.607, 13.184], [7.37, 8.236, 5.358], [9.186, 10.168, 11.316], [3.783, 0.12, 7.053], [4.069, 3.343, 9.797], [3.461, 9.398, 6.022], [8.836, 7.366, 10.625], [7.291, 8.768, 8.564], [8.755, 1.414, 7.549], [-0.022, 0.15, 12.204], [0.142, 6.056, 13.417], [6.997, 4.019, 9.85], [7.828, 10.154, 12.156], [5.171, 6.281, 13.792], [2.096, 7.242, 5.153], [6.136, 8.044, 7.674], [7.091, 1.838, 5.42], [3.165, 3.954, 11.069], [9.135, 4.276, 6.769], [0.604, 6.722, 5.64], [6.324, 7.329, 6.21], [3.176, 3.6, 8.404], [0.846, 2.469, 11.173], [7.188, 10.493, 17.843], [7.361, 2.429, 9.629], [7.843, 4.937, 8.787], [9.776, 2.42, 5.274], [7.525, 7.789, 9.775], [1.714, 8.36, 9.08], [1.421, 3.504, 6.439], [3.222, 7.095, 7.476], [7.435, 4.356, 11.385], [3.409, 7.758, 5.998], [8.639, 8.682, 7.605], [7.824, 5.451, 12.528], [4.869, 7.239, 5.489], [2.151, 0.766, 12.969], [10.0, 7.893, 5.375], [8.78, 8.806, 5.956], [1.921, 0.13, 10.377], [7.026, 10.352, 8.812], [6.697, 5.658, 13.656], [3.502, 3.822, 12.701], [5.126, 7.633, 12.878], [6.974, 9.428, 15.586], [5.224, 0.85, 6.829], [3.758, 9.966, 8.514], [9.786, 6.173, 10.159], [5.414, 4.283, 9.703], [0.204, 5.249, 5.02], [0.657, 6.54, 7.257], [2.785, 9.434, 9.703], [5.748, 2.313, 6.307], [9.184, 0.669, 10.038], [1.679, 0.378, 15.414], [9.32, 5.085, 13.051], [7.856, 2.907, 23.915], [2.31, 3.406, 13.655], [7.213, 8.005, 19.592], [5.268, 4.695, 19.764], [4.417, 6.751, 17.297], [9.676, 8.716, 10.807], [0.57, 5.621, 14.886], [2.606, 6.412, 23.908], [-0.015, 8.08, 19.773], [10.298, 2.91, 23.857], [4.353, 0.742, 16.031], [7.858, 6.406, 23.91], [2.599, 9.911, 23.912], [10.251, 8.162, 21.901], [9.002, 8.159, 23.487], [1.318, 8.42, 15.63], [6.415, 9.907, 22.387], [3.572, 3.578, 19.123], [9.003, 1.156, 23.489], [9.116, 7.806, 16.122], [7.529, 4.654, 22.098], [0.028, 10.63, 17.658], [8.922, 6.682, 20.012], [3.75, 1.158, 23.488], [5.002, 1.157, 21.903], [7.531, 1.154, 22.101], [1.902, 9.771, 17.179], [5.002, 8.156, 21.9], [3.75, 8.16, 23.484], [3.752, 4.659, 23.489], [0.235, 1.197, 19.481], [3.698, 8.704, 17.115], [0.732, 3.232, 19.892], [1.166, 6.412, 22.381], [8.818, 9.961, 16.932], [1.041, 6.242, 20.234], [6.416, 6.406, 22.386], [7.53, 8.158, 22.099], [5.002, 4.657, 21.904], [10.253, 1.158, 21.902], [0.757, 9.901, 20.265], [10.298, 6.411, 23.854], [3.871, 1.993, 17.853], [6.95, 1.873, 13.746], [0.186, 5.327, 18.055], [2.28, 8.162, 22.093], [2.281, 1.161, 22.096], [6.731, 9.799, 20.324], [6.415, 2.904, 22.388], [9.708, 4.855, 19.812], [1.163, 9.911, 22.382], [2.237, 0.94, 18.38], [6.793, 1.149, 19.487], [10.294, 9.911, 23.857], [1.166, 2.91, 22.384], [2.604, 2.911, 23.913], [6.255, 2.978, 20.292], [4.895, 0.391, 18.667], [8.906, 8.765, 18.699], [8.803, 1.405, 19.396], [5.04, 9.907, 23.855], [9.003, 4.655, 23.485], [5.046, 2.907, 23.861], [5.048, 6.411, 23.86], [7.851, 9.907, 23.92], [2.28, 4.66, 22.098], [6.353, 6.304, 20.281], [2.149, 5.055, 18.892], [10.252, 4.656, 21.899], [5.446, 9.842, 17.03], [8.237, 8.435, 14.337], [2.942, 2.908, 16.332], [5.999, 2.442, 17.759], [6.004, 7.97, 17.994], [7.195, 3.826, 17.137], [5.878, 1.226, 12.045], [2.505, 5.944, 17.085], [4.529, 1.878, 10.23], [1.089, 8.112, 18.114], [4.209, 5.199, 13.103], [1.237, 5.684, 12.25], [8.278, 4.137, 18.69], [8.507, 1.524, 16.309], [0.759, 4.693, 10.57], [10.327, 7.665, 13.395], [8.114, 3.936, 15.32], [3.03, 1.782, 14.745], [9.494, 10.001, 14.715], [0.598, 6.713, 16.534], [1.092, 9.52, 13.946], [3.802, 6.131, 19.258], [4.814, 10.217, 12.85], [8.778, 2.237, 14.51], [5.763, 5.154, 17.719]]}, "run_times": ["melt and quench of 2 cells with the learned potential PET-MAD, 64 runs (168 atoms): 2,238 to 5,325 s each on 4 vCPUs (AMD EPYC, Intel Xeon).", "r²SCAN relaxation, 127 runs (168 atoms): 553 to 5,381 s each on 16 vCPUs (AMD EPYC, Intel Xeon).", "HSE06 single point, 4 runs (168 atoms): 785 to 1,457 s each on 16 vCPUs (AMD EPYC, Intel Xeon)."]}